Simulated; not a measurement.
{"series": "P in the voids of amorphous Ti–Si–N with 43 to 50% N", "what_changes": "the share of Si", "about": "These values are gathered from the members' own records, and the series may have further members that aren't given here. A pair of members is compared in the methods that have both. The methods disagree on it if two put it in opposite orders, each by more than any stated margin, and it's otherwise too close to tell if one is within that margin. Signs are counted likewise. A percentage is null where the mean size is within the margin. Agreement between methods doesn't show that they're right.", "quantities": [{"quantity": "the mean solution energy of an extra atom that was put into a void, against its element, in eV", "methods_and_checks": ["Plane-wave PAW DFT, on paths that a learned potential proposed, in cells of 100 to 120 atoms that learned potentials quenched. The other methods are single points on them, and PBEsol's and RPBE's are scaled to their own volumes. This missed its check. It rests on three loose measurements of Cu's activation energy, with a mark of 25% on average. The last probably includes the energy of solution, and our mean top over the element is 58% under it. We found no value that we could use for amorphous Ta–N, Ta–Si–N, Ti–Si–N, W–N or a carbide. In 32 scored cases in metallic glasses the same barrier was on average 53% off, and too low in all. So these single hops' barriers and rates shouldn't be taken for those of long-range diffusion. No solution energy was checked. Sites differ, so in nitrides and carbides a case's mean solution energy has a standard error of about 0.24 eV (34% of its typical size), and its mean barrier one of 0.23 eV (18%). In other hosts those are 0.16 eV (26%) and 0.18 eV (16%)."], "members": [{"member": "amorphous TiN", "note": "In 2 of 4 places it took a host atom's site. Its record has doubts on 1 of 4 places.", "r²SCAN": -0.54, "PBEsol": -0.41, "RPBE": -0.24}, {"member": "amorphous Ti₄₂Si₈N₅₀", "note": "In 2 of 6 places it took a host atom's site. Its record has doubts on 2 of 6 places.", "PBEsol": -0.33, "RPBE": -0.06}, {"member": "amorphous Ti₃₅Si₂₂N₄₃"}]}, {"quantity": "the mean barrier of the lowest single hop that was found from where it came to rest, in eV", "methods_and_checks": ["Plane-wave PAW DFT, on paths that a learned potential proposed, in cells of 100 to 120 atoms that learned potentials quenched. The other methods are single points on them, and PBEsol's and RPBE's are scaled to their own volumes. This missed its check. It rests on three loose measurements of Cu's activation energy, with a mark of 25% on average. The last probably includes the energy of solution, and our mean top over the element is 58% under it. We found no value that we could use for amorphous Ta–N, Ta–Si–N, Ti–Si–N, W–N or a carbide. In 32 scored cases in metallic glasses the same barrier was on average 53% off, and too low in all. So these single hops' barriers and rates shouldn't be taken for those of long-range diffusion. No solution energy was checked. Sites differ, so in nitrides and carbides a case's mean solution energy has a standard error of about 0.24 eV (34% of its typical size), and its mean barrier one of 0.23 eV (18%). In other hosts those are 0.16 eV (26%) and 0.18 eV (16%)."], "members": [{"member": "amorphous TiN", "note": "In 2 of 4 places it took a host atom's site. Its record has doubts on 1 of 4 places.", "r²SCAN": 1.84, "PBEsol": 1.72, "RPBE": 1.65}, {"member": "amorphous Ti₄₂Si₈N₅₀", "note": "In 2 of 6 places it took a host atom's site. Its record has doubts on 2 of 6 places.", "r²SCAN": 1.38, "PBEsol": 1.03, "RPBE": 1.18}, {"member": "amorphous Ti₃₅Si₂₂N₄₃"}]}, {"quantity": "the mean energy at that hop's top, against the guest's element, in eV", "methods_and_checks": ["Plane-wave PAW DFT, on paths that a learned potential proposed, in cells of 100 to 120 atoms that learned potentials quenched. The other methods are single points on them, and PBEsol's and RPBE's are scaled to their own volumes. This missed its check. It rests on three loose measurements of Cu's activation energy, with a mark of 25% on average. The last probably includes the energy of solution, and our mean top over the element is 58% under it. We found no value that we could use for amorphous Ta–N, Ta–Si–N, Ti–Si–N, W–N or a carbide. In 32 scored cases in metallic glasses the same barrier was on average 53% off, and too low in all. So these single hops' barriers and rates shouldn't be taken for those of long-range diffusion. No solution energy was checked. Sites differ, so in nitrides and carbides a case's mean solution energy has a standard error of about 0.24 eV (34% of its typical size), and its mean barrier one of 0.23 eV (18%). In other hosts those are 0.16 eV (26%) and 0.18 eV (16%)."], "members": [{"member": "amorphous TiN", "note": "In 2 of 4 places it took a host atom's site. Its record has doubts on 1 of 4 places.", "r²SCAN": 1.3, "PBEsol": 1.31, "RPBE": 1.41}, {"member": "amorphous Ti₄₂Si₈N₅₀", "note": "In 2 of 6 places it took a host atom's site. Its record has doubts on 2 of 6 places.", "r²SCAN": 1.02, "PBEsol": 0.7, "RPBE": 1.11}, {"member": "amorphous Ti₃₅Si₂₂N₄₃"}]}]}